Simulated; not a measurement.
{"formula": "ZrS3", "space_group": "P2_1/m", "property": "point defect", "of": {"defect": "Br on S's site", "site": ["S", "2e", 0.7375, 0.25, 0.4456]}, "method": {"name": "HSE06 supercell at one k-point, with the atoms held where r²SCAN+rVV10 left them after a search in PBEsol, and corrected for its size", "program": "VASP 6.6.1, with our DFT code for the band gap and the permittivities, and pydefect 0.10.1 for the correction", "known_error": "Twenty donors' levels were 0.13 eV from measured ones on average, but the eight deeper than 0.1 eV were 0.3 off and the worst 1.2."}, "notes": ["A DX centre isn't ruled out, since the search has missed that deep state of charge −1 in other such donors. Only the nearest neighbours are listed, so longer bonds may be left out.", "A shallow level's depth isn't the hybrid's own, since the model takes its mass and permittivity from the study in r²SCAN.", "The remaining notes are on the crystal's structure and ground state.", "The gap in r²SCAN+rVV10 is typically 20 to 30% too narrow, by our tests."], "caution": "Some of these results are doubtful; see the notes after them.", "structure": {"cell": {"a": 5.147, "b": 3.637, "c": 9.014, "beta": 97.38}, "sites": [["Zr", "2e", 0.2153, 0.25, 0.3453], ["S", "2e", 0.0274, 0.25, 0.8285], ["S", "2e", 0.626, 0.25, 0.8317], ["S", "2e", 0.7375, 0.25, 0.4456]], "relaxed_in": "r²SCAN+rVV10", "starting_structure": "a calculated one from the Materials Project"}, "values": {"host_band_gap_eV": 1.98, "stable_charges": [1, 0], "transition_levels": [{"charges": "+1/0", "above_valence_band_eV": 1.86, "below_conduction_band_eV": 0.12, "kind": "shallow donor"}]}, "ground_state": {"method": "r²SCAN+rVV10", "program": "our DFT code", "energy_above_hull_meV_per_atom": 0, "magnetic_order": "none"}, "notes_on_the_results": {"notes": ["Charges from +1 to −1 were calculated, in a supercell of 48 atoms whose images lie 9.8 Å apart. There, at one mean-value k-point, away from Γ, VASP relaxed ten defect structures with PBEsol, and then, with r²SCAN+rVV10, the best at each charge that the defect held. A relaxation stops, often at its first step in the second functional, once it is predicted to gain under 4 meV more in the first or 8 meV in the second, and that gain is counted. One that runs out of steps may have up to 50 meV left. The size correction (after Kumagai and Oba) uses a static permittivity of 6.0 to 15.4 by axis. Of three sites it is on the one that is lowest at a charge of +1, by 0.60 and 0.65 eV in PBEsol. Its other charges were started only there, and on another site its levels may differ.", "VASP then ran HSE06 on two of the defect's structures and on the perfect cell, with the atoms held. Those are the states that were stable in r²SCAN or might become so, and the hybrid hasn't tested any other charge. The valence-band top is the perfect cell's highest level, moved by r²SCAN's step from its k-point to the true top, and the gap of 2.0 eV is HSE06's by our DFT code.", "As the Fermi level rises through the gap, the defect's charge goes from +1 to 0. (+1/0) is shallow: no deeper state of its electron was found, and a hydrogen-like model with a calculated band mass of 0.8 free-electron masses binds it by roughly 0.12 eV. No negative state was found to be stable in the gap.", "Counting from the valence-band top, the study from r²SCAN+rVV10's energies, in the same gap, has (+1/0) shallow, about 0.12 eV from the conduction-band bottom by a hydrogen-like model.", "At a charge of +1, it has 4 Zr at 2.79 to 2.83 Å and 8 S at 3.31 to 3.40 Å, where S had 4 Zr at 2.61 to 2.73 Å and 8 S at 3.30 to 3.44 Å.", "In HSE06 some of the charge is in a band at a charge of 0, so that state is left out.", "These further numbers aren't settled. A state at a charge of 0 isn't counted, since some of the charge is in a band. If it is counted, then by HSE06's own states, at +1 and 0, (+1/0) lies 0.01 eV below the conduction-band bottom. The energy of so spread an electron depends on the cell. At its one k-point, the perfect crystal's lowest empty level lies 0.34 eV above the conduction-band bottom, and the electron gains up to 0.13 eV by exchange with itself."]}, "run_times": {"this_property": ["Our DFT code, r²SCAN single point, 2 runs (8 atoms): 8 s (60 k-points) and 21 s (210 k-points) on 4 vCPUs (Intel Xeon).", "Our DFT code, r²SCAN single point with band energies, 4 runs (8 atoms): from 9 s (60 k-points, bands at 125 k-points) to 20 s (120 k-points, bands at 4 k-points) on 4 vCPUs (Intel Xeon), summing to 58 s.", "Our DFT code, HSE06 single point with band energies (8 atoms, 96 k-points, bands at 3 k-points): 46 s on 16 vCPUs (AMD EPYC).", "Our DFT code, r²SCAN DFPT Γ-point phonons, permittivity and Born charges with their ground state (8 atoms, 96 k-points, 96-point k-mesh for the density and further k-points of its own for the field's response): 16 s on 16 vCPUs (AMD EPYC).", "pydefect, finite-size charge corrections, 10 runs: 2 to 3 s each on 4 vCPUs, summing to 21 s.", "Its runs, timed or not, include those on the perfect crystal, and the semilocal search for the defect's structures."]}}